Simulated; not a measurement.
{"formula": "C8H6N4O8", "space_group": "P2_1/c", "property": "electric field gradients and quadrupole couplings", "method": {"name": "r²SCAN+rVV10", "program": "dft", "known_error": "In our tests on 74 crystals, 83 quadrupole couplings of various elements lay typically 10% from the measured ones, and within 25% four times in five, though small ones can be far off."}, "notes": ["The gradients are for atoms at rest. Vzz is the tensor's principal value of largest size. A coupling is the size of eQVzz/h, for the isotope's tabulated quadrupole moment Q (Stone, IAEA, INDC(NDS)-0833, 2021). A site's number counts its element's sites in the structure's order.", "Our tests had no ²H, and no ¹⁴N in a molecule. Where water or a CH₃, NH₃ or NH₄ group turns, a measured coupling is an average, and can be far smaller.", "The remaining notes are on the crystal's structure and ground state.", "In a crystal of molecules, the gap in r²SCAN+rVV10 was typically 35 to 45% narrower than by G₀W₀ in our tests."], "caution": "Some of these results are doubtful; see the notes after them.", "structure": {"cell": {"a": 5.778, "b": 5.453, "c": 17.647, "beta": 101.05}, "sites": [["C", "4e", 0.0221, 0.1876, 0.1365], ["C", "4e", 0.1751, 0.1739, 0.5934], ["C", "4e", 0.3533, 0.241, 0.5578], ["C", "4e", 0.4109, 0.0208, 0.5231], ["H", "4e", 0.0447, -0.009, 0.1305], ["H", "4e", 0.1624, 0.7364, 0.3836], ["H", "4e", 0.4251, 0.0774, 0.0559], ["O", "4e", 0.0597, 0.245, 0.7172], ["O", "4e", 0.1285, 0.5675, 0.0821], ["O", "4e", 0.2825, 0.1953, 0.3299], ["O", "4e", 0.3786, 0.0113, 0.2309], ["N", "4e", 0.2601, 0.1421, 0.2629], ["N", "4e", 0.2786, 0.6637, 0.0373]], "relaxed_in": "r²SCAN+rVV10", "starting_structure": "a measured one from the Crystallography Open Database"}, "values": {"sites": {"C1": {"Vzz_1e21_V_per_m2": 4.74, "asymmetry": 0.44}, "C2": {"Vzz_1e21_V_per_m2": -3.3, "asymmetry": 0.47}, "C3": {"Vzz_1e21_V_per_m2": 1.75, "asymmetry": 0.65}, "C4": {"Vzz_1e21_V_per_m2": 1.98, "asymmetry": 0.39}, "H1": {"Vzz_1e21_V_per_m2": 2.65, "asymmetry": 0.09, "isotope": "2H", "quadrupole_coupling_size_MHz": 0.183, "highest_NQR_line_MHz": 0.141}, "H2": {"Vzz_1e21_V_per_m2": 2.7, "asymmetry": 0.07, "isotope": "2H", "quadrupole_coupling_size_MHz": 0.186, "highest_NQR_line_MHz": 0.143}, "H3": {"Vzz_1e21_V_per_m2": 2.93, "asymmetry": 0.06, "isotope": "2H", "quadrupole_coupling_size_MHz": 0.202, "highest_NQR_line_MHz": 0.155}, "O1": {"Vzz_1e21_V_per_m2": 21.5, "asymmetry": 0.76, "isotope": "17O", "quadrupole_coupling_size_MHz": 13.3, "highest_NQR_line_MHz": 3.66}, "O2": {"Vzz_1e21_V_per_m2": 16.9, "asymmetry": 0.21, "isotope": "17O", "quadrupole_coupling_size_MHz": 10.5, "highest_NQR_line_MHz": 3.11}, "O3": {"Vzz_1e21_V_per_m2": -20.5, "asymmetry": 0.87, "isotope": "17O", "quadrupole_coupling_size_MHz": 12.7, "highest_NQR_line_MHz": 3.43}, "O4": {"Vzz_1e21_V_per_m2": -20.1, "asymmetry": 0.87, "isotope": "17O", "quadrupole_coupling_size_MHz": 12.4, "highest_NQR_line_MHz": 3.35}, "N1": {"Vzz_1e21_V_per_m2": 2.04, "asymmetry": 0.07, "Vzz_axis": "at 61° to its shortest bond (to O)", "isotope": "14N", "quadrupole_coupling_size_MHz": 1.01, "highest_NQR_line_MHz": 0.772}, "N2": {"Vzz_1e21_V_per_m2": 11.5, "asymmetry": 0.76, "Vzz_axis": "at 62° to its shortest bond (to C)", "isotope": "14N", "quadrupole_coupling_size_MHz": 5.67, "highest_NQR_line_MHz": 5.33}}}, "ground_state": {"method": "r²SCAN+rVV10", "program": "dft", "energy_above_hull_meV_per_atom": 668, "magnetic_order": "none"}, "notes_on_the_results": {"notes": ["By Löwdin's projections, N1's p orbital along the axis of Vzz holds 0.99 electrons, and the two across it 1.06 each on average; N2's p orbital along the axis of Vzz holds 0.85 electrons, and the two across it 1.38 each on average. These counts move charge from anions to cations, so they compare only between sites with like neighbours, and to about 0.03 electron. In our tests such counts followed large changes of a gradient, but not always those of about 10%.", "Where the asymmetry is near 1, Vzz's sign and axis say little.", "The remaining notes are on the crystal's structure and ground state.", "Its volume ends 8% smaller and its cell's a ends 7% shorter than in the measured structure from which it began. The calculation leaves out thermal and zero-point expansion."]}, "run_times": {"this_property": ["r²SCAN+rVV10 single point with electric field gradients (52 atoms, 80 k-points): 22 s on 16 vCPUs (Intel Xeon).", "r²SCAN+rVV10 single point (52 atoms, 80 k-points): 47 s on 16 vCPUs (Intel Xeon).", "Together these used 18 vCPU-minutes."]}}